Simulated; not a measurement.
{"formula": "FeZrTe", "space_group": "F-43m", "property": "spin–orbit splittings at the band edges", "method": {"name": "r²SCAN with spin–orbit coupling", "program": "dft", "known_error": "In our tests on 11 semiconductors with no atom heavier than tellurium, r²SCAN's split-off energies were typically 5% under the measured ones (in Carrier and Wei, arXiv:cond-mat/0403409), while its gaps are usually too narrow, and its spin splittings have had only one test against measurement (Sakano et al., arXiv:1205.3005)."}, "notes": ["The bands, and so the gap, were made self-consistent with spin–orbit coupling, with no atom moved.", "Coordinates of k are in the reciprocal axes of the conventional cell.", "The remaining notes are on the crystal's structure and ground state.", "The gap in r²SCAN is typically 20 to 30% too narrow, by our tests.", "r²SCAN puts the magnetic metals Cr, Fe and Co too low in energy beside many of their compounds, so this crystal's energy above the hull may be too high."], "values": {"r²SCAN_gap_without_the_coupling_eV": 1.35, "r²SCAN_gap_with_the_coupling_eV": 1.35, "valence_top_at": "L", "conduction_bottom_at": "near k = (0.5, 0, 0)", "valence_spin_splitting_meV": 0, "valence_spin_splitting_coefficient_α_eV_Å": "under 0.05", "conduction_spin_splitting_meV": 0}, "structure": {"cell": {"a": 6.056}, "sites": [["Fe", "4a", 0, 0, 0], ["Zr", "4c", 0.25, 0.25, 0.25], ["Te", "4d", 0.75, 0.75, 0.75]], "relaxed_in": "r²SCAN", "starting_structure": "a calculated one from the Alexandria database"}, "ground_state": {"method": "r²SCAN", "program": "dft", "energy_above_hull_meV_per_atom": 250, "magnetic_order": "none"}, "notes_on_the_results": {"notes": ["Without the coupling, neither edge is a threefold level that lies clear of the other bands, so no split-off energy is given.", "Spins at the valence edge: the band's two branches lie within 1 meV of each other. Near L they have no splitting that is linear in k, or one with a coefficient under 0.05 eV Å.", "Spins at the conduction edge: the band's two branches lie within 1 meV of each other. The edge is a valley away from the k-points at which time reversal makes them meet, so it has no linear coefficient. Of such points the band comes nearest to the edge at X, 52 meV higher, near which its branches part by 2αk, with α of 0.06 eV Å across [1 0 0] and next to nothing along it."]}, "run_times": {"this_property": ["r²SCAN+SOC single point with band energies (3 atoms, 6×6×6 k-mesh, with a search for the band edges over many further k-points): 13 s on 4 vCPUs (AMD EPYC)."]}}